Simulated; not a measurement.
{"formula": "Y2MoCrSi2C", "space_group": "Cm", "property": "surface energy and work function", "of": {"face": "(1 0 0)", "terminations": ["Si, with Cr at 0.65 Å beneath it as cut", "Y, with C at 0.58 Å beneath it as cut"]}, "method": {"name": "r²SCAN on a slab", "program": "dft", "known_error": "In our r²SCAN tests on four faces of Fe and Ni, work functions were 0.25 to 1.0 eV too low, and Fe's mean surface energy matched measurement; other magnets' are untested."}, "notes": ["The slab was started in the crystal's magnetic order, and no other was tried at the face.", "The surface stress is rough: in our test on one face of a metal, it went from 0.8 to 1.9 N/m with the mesh and the thickness.", "The moments are sizes, for each element's outermost atoms, however deep those lie. Each is within a sphere whose radius is about 0.4 of its atom's shortest bond, so a change in that bond at the face changes the value by that alone.", "The cut breaks 18.6 Y–Si (2.98 to 3.04 Å), 14.9 Y–Cr (3.22 to 3.24 Å), 3.7 Cr–C (1.89 Å), 3.7 Si–Si (2.50 Å) and 3.7 Y–Mo (3.34 Å) bonds per nm², for the two new faces together.", "The slab's two sides differ, so its energy and stress are their means, and any pair of numbers is in the order of the terminations.", "The slab is bare and stoichiometric. A learned potential (PET-OMat) chose its cut and starting positions, from which r²SCAN relaxed it, with its middle held. A reconstruction may have been missed, and no other thickness was tried.", "The remaining notes are on the crystal's structure and ground state.", "r²SCAN puts the magnetic metals Cr, Fe and Co too low in energy beside many of their compounds, so one that has been made can seem unstable, most of all where that element is among its competing phases.", "r²SCAN can give a metal moments that are too large, or that the real one lacks, and can choose the wrong order."], "caution": "The crystal's structure or ground state is in some doubt; see the notes after the results.", "structure": {"cell": {"a": 10.856, "b": 3.795, "c": 7.067, "beta": 125.76}, "sites": [["Y", "2a", 0, 0, 0], ["Y", "2a", 0.1461, 0, 0.5878], ["Mo", "2a", 0.3676, 0, 0.2135], ["Cr", "2a", 0.7782, 0, 0.3727], ["Si", "2a", 0.4318, 0, 0.6195], ["Si", "2a", 0.7039, 0, 0.962], ["C", "2a", 0.5801, 0, 0.2973]], "relaxed_in": "r²SCAN", "starting_structure": "a calculated one from the Open Quantum Materials Database", "slab": {"atoms": 84, "thickness_A": 13.2, "surface_cell": {"a": 3.79, "b": 28.27, "gamma": 90.0}}}, "values": {"mean_surface_energy_J_per_m2": 1.98, "work_function_eV": [4.4, 2.56], "mean_tensile_surface_stress_averaged_over_directions_N_per_m": 0.5, "outer_atoms_move_out_from_slab_middle_A": [{"Si": -0.1}, {"Y": -0.14}], "moment_within_spheres_of_topmost_atoms_μB": [{"Cr": 3.2}, {"Cr": 1.19}], "their_moment_within_spheres_in_the_crystal_μB": [{"Cr": 1.13}, {"Cr": 1.13}]}, "ground_state": {"method": "r²SCAN", "program": "dft", "energy_above_hull_meV_per_atom": 23, "magnetic_order": "antiferromagnetic", "kind_of_order_is_decided_in_this_method": false}, "notes_on_the_results": {"notes": ["Another cut of this face gives 2.2 J/m², as the mean of its two sides.", "The remaining notes are on the crystal's structure and ground state.", "The magnetic order is undecided, since the lowest states are too close to rank with confidence."]}, "run_times": {"this_property": ["The learned potential PET-OMat, first guess at the structure, which DFT may not use (28 atoms): 9 s on 4 vCPUs (AMD EPYC).", "The learned potential PET-OMat, screening and relaxations of candidate slabs, 4 runs: from 45 s (at most 96 atoms, 1 face) to 1.7 min (at most 158 atoms, 6 faces) on 16 vCPUs, summing to 5.1 min.", "r²SCAN relaxation in a fixed cell, 5 runs (spin-polarised, cell with vacuum): from 3.3 min (28 atoms, 100 k-points, 5 steps) to 19 min (84 atoms, 20 k-points, 9 steps) on 16 vCPUs (AMD EPYC), summing to 52 min.", "r²SCAN single point, 8 runs (spin-polarised): from 2.0 min (28 atoms, 450 k-points) to 11 min (84 atoms, 30 k-points, cell with vacuum) on 16 vCPUs, summing to 45 min.", "Together these used 27 vCPU-hours.", "These runs were for 5 cuts of its faces together."]}}